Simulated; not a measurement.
{"material": "amorphous Si₇₈Zn₂₂ oxide", "family": "silicate glasses and oxynitrides", "design": {"base": "Si", "second": "Zn", "second_percent": 22, "third": null, "third_percent": 0, "fourth": null, "fourth_percent": 0, "nitrogen": 0}, "nominal_atomic_percent": {"O": 64.03, "Si": 28.06, "Zn": 7.91}, "method": "One cell of this glass, which learned potentials quenched from the melt and DFT then relaxed. One cell's values scatter about the glass's. Springs kept the hot anions from pairing. So fast a quench leaves more disorder than a real glass has, and the composition may really crystallise or unmix. VASP then calculated the cells in r²SCAN+rVV10 at one k-point, without spin. A cell counts as relaxed if no force is over 0.15 eV/Å. A learned potential proposes how the ions follow a strain or a field, and directions in which it slides are pinned. That can leave one cell's modulus a fifth too high. The moduli are Voigt's averages, an upper bound. Neighbours are counted within 1.32 times the cation's usual distance to its three nearest anions, and their means are over the cations. The mean bond length averages each kind of bond's median. The formation energy is from the elements' crystals and molecules, whose runs had their own cutoff and k-meshes, with no correction. The electrons' responses are plain r²SCAN's. The spectrum is of independent electrons on a finer mesh, with the empty bands raised by HSE06's shift. Tauc's line is fitted where α is 30,000 to 200,000 per cm, and no gap is given where it ends well below the cells' lowest transitions. The index is at 633 nm, from ε∞ in a finite field, with that spectrum's dispersion.", "check_against_measurements": {"summary": "Against measurements on dense films and bulk glasses of oxides and oxynitrides, this method's mean error, and its root-mean-square error in a change, were: density 1% low and 5% (45 cases); Young's modulus 18% low and 21% (29 cases); index 1% high and 3% (34 cases); dielectric constant κ 3% low and 37% (76 cases); Tauc gap 13% low and 23% (31 cases, and 1 with no value). Over amorphous materials of all sorts, they were 1% high and 2% for 50 bond lengths, and 1% high and 13% for 53 coordination numbers. No formation energy or thermal conductivity was compared.", "properties": {"density": {"bar": "met", "least_change_taken_as_resolved": "12%"}, "Young's modulus": {"bar": "missed, with an error in a change of 21% (23% among films), against a bar of 11% and 64% for predicting no change", "least_change_taken_as_resolved": "26%"}, "refractive index": {"bar": "missed, with an error in a change of 4.1% among films, against a bar of 3.5% and 19% for predicting no change", "least_change_taken_as_resolved": "7%"}, "dielectric constant κ": {"bar": "missed, with an error in a change of 37% (45% among films), against a bar of 15% and 90% for predicting no change", "least_change_taken_as_resolved": "45%"}, "Tauc gap": {"bar": "missed, with an error in a change of 23%, against a bar of 9% and 39% for predicting no change", "least_change_taken_as_resolved": "26%"}, "mean bond length": {"bar": "missed, with an error in a change of 2.7% among films, against a bar of 2% and 22% for predicting no change", "least_change_taken_as_resolved": "4%"}, "mean coordination number": {"bar": "missed, with an error in a change of 13% (15% among films), against a bar of 10% and 69% for predicting no change", "least_change_taken_as_resolved": "17%"}}}, "atoms_in_the_cell": {"O": 64, "Si": 28, "Zn": 8}, "density_g_per_cm3": 2.749, "youngs_modulus_gpa": 63.401, "mean_coordination": 3.944, "mean_bond_length_angstrom": 1.688, "formation_energy_ev_per_atom": -2.715, "static_dielectric_constant": 5.308, "refractive_index": 1.545, "tauc_gap_ev": 5.151, "bulk_modulus_gpa": 39.177, "shear_modulus_gpa": 25.767, "electronic_dielectric_constant": 2.355, "hse06_gap_between_levels_at_gamma_ev": 5.365, "failures": [], "structure_from_the_learned_potential": {"cubic_cell_side_angstrom": 11.273, "positions_angstrom": {"O": [[7.97, 0.608, 10.301], [1.104, 10.344, 0.849], [8.017, 7.894, 1.258], [3.695, 3.116, 0.729], [5.896, 4.635, 0.438], [3.685, 9.195, 2.806], [9.669, 8.517, 10.552], [0.144, 9.394, 5.106], [2.827, 7.011, 1.584], [1.668, 0.295, 4.743], [7.29, 6.644, 4.279], [10.29, 5.636, 8.487], [9.811, 11.085, 0.784], [5.229, 8.618, 8.742], [10.588, 3.812, 1.21], [1.513, 5.31, 8.169], [0.096, 0.651, 2.707], [6.711, 4.901, 8.635], [2.394, 6.482, 4.232], [9.269, 10.583, 4.146], [5.914, 1.947, 11.206], [6.645, 3.484, 6.46], [6.527, 10.1, 0.827], [10.16, 10.811, 9.445], [0.73, 2.745, 4.307], [9.342, 5.471, 2.942], [2.609, 8.363, 8.47], [7.442, 8.743, 5.842], [3.821, 10.588, 7.818], [9.314, 1.939, 5.252], [11.074, 3.196, 7.615], [10.771, 9.31, 2.532], [9.948, 6.269, 0.518], [10.153, 1.962, 10.613], [1.256, 2.16, 0.427], [9.171, 5.274, 5.529], [9.62, 7.748, 4.302], [3.303, 0.512, 0.5], [4.715, 3.604, 9.58], [0.388, 4.012, 10.084], [1.387, 10.474, 7.124], [4.834, 10.717, 4.659], [4.475, 3.661, 7.265], [6.823, 9.038, 3.243], [6.599, 2.136, 8.631], [6.441, 10.506, 7.422], [4.163, 6.443, 9.721], [4.032, 6.576, 7.208], [5.05, 8.064, 4.812], [8.774, 10.996, 6.565], [4.844, 1.995, 5.228], [8.554, 9.015, 8.238], [0.597, 5.807, 2.279], [4.772, 4.664, 4.762], [5.354, 1.301, 2.778], [7.816, 6.672, 10.208], [7.103, 0.71, 4.698], [5.51, 11.183, 9.708], [2.025, 10.631, 9.722], [11.199, 8.643, 8.384], [3.382, 9.181, 0.207], [5.382, 7.789, 1.353], [2.748, 9.221, 5.263], [2.495, 1.74, 2.687]], "Si": [[5.139, 3.493, 5.735], [5.536, 0.876, 4.284], [5.254, 10.215, 8.442], [5.892, 3.561, 8.217], [2.697, 1.924, 1.112], [6.701, 8.115, 4.559], [8.894, 6.265, 4.302], [6.533, 1.153, 9.901], [2.441, 10.486, 11.264], [7.822, 9.783, 7.029], [11.06, 10.689, 1.716], [9.54, 0.473, 10.603], [6.713, 8.761, 1.63], [1.467, 10.193, 5.54], [5.071, 3.411, 11.186], [0.132, 4.442, 8.532], [3.858, 8.289, 1.465], [1.218, 1.405, 3.63], [11.225, 2.986, 11.231], [1.955, 6.409, 2.765], [10.2, 9.244, 4.053], [8.838, 7.335, 11.259], [4.08, 9.353, 4.374], [4.049, 7.513, 8.511], [9.93, 9.231, 9.12], [10.384, 5.323, 1.735], [2.381, 9.996, 8.287], [8.631, 0.467, 5.124]], "Zn": [[3.985, 6.259, 5.337], [0.705, 7.029, 8.267], [5.989, 5.965, 10.367], [8.381, 3.583, 5.699], [5.636, 0.352, 1.271], [3.421, 4.927, 8.491], [11.099, 2.74, 5.87], [8.452, 5.602, 8.684]]}}, "structure_relaxed_by_dft": {"cubic_cell_side_angstrom": 11.213, "positions_angstrom": {"O": [[7.928, 0.584, 10.215], [1.125, 10.299, 0.847], [8.046, 7.89, 1.268], [3.703, 3.119, 0.756], [5.913, 4.643, 0.493], [3.683, 9.107, 2.757], [9.71, 8.441, 10.479], [0.077, 9.377, 5.11], [2.86, 6.902, 1.594], [1.604, 0.342, 4.736], [7.222, 6.561, 4.268], [10.236, 5.649, 8.468], [9.755, 10.995, 0.757], [5.221, 8.588, 8.728], [10.541, 3.735, 1.221], [1.516, 5.272, 8.112], [0.071, 0.668, 2.676], [6.666, 4.921, 8.578], [2.344, 6.437, 4.242], [9.159, 10.509, 4.055], [5.919, 1.961, 11.166], [6.567, 3.49, 6.416], [6.49, 10.051, 0.81], [10.131, 10.75, 9.357], [0.696, 2.802, 4.238], [9.274, 5.404, 2.93], [2.598, 8.332, 8.429], [7.368, 8.676, 5.817], [3.82, 10.524, 7.723], [9.278, 1.925, 5.2], [10.952, 3.198, 7.576], [10.743, 9.24, 2.517], [9.889, 6.179, 0.497], [10.115, 1.941, 10.53], [1.291, 2.12, 0.392], [9.128, 5.218, 5.521], [9.545, 7.687, 4.276], [3.35, 0.491, 0.534], [4.707, 3.618, 9.561], [0.407, 4.002, 10.039], [1.369, 10.469, 7.095], [4.793, 10.64, 4.621], [4.413, 3.643, 7.248], [6.756, 8.958, 3.222], [6.57, 2.152, 8.579], [6.447, 10.481, 7.403], [4.114, 6.441, 9.752], [4.042, 6.535, 7.218], [4.984, 7.991, 4.799], [8.77, 10.904, 6.494], [4.763, 1.958, 5.23], [8.526, 8.935, 8.187], [0.592, 5.754, 2.254], [4.663, 4.622, 4.718], [5.319, 1.315, 2.765], [7.762, 6.696, 10.156], [7.041, 0.723, 4.705], [5.442, 11.162, 9.659], [2.062, 10.62, 9.667], [11.171, 8.603, 8.269], [3.368, 9.087, 0.173], [5.398, 7.707, 1.28], [2.677, 9.182, 5.202], [2.484, 1.735, 2.687]], "Si": [[5.05, 3.466, 5.707], [5.48, 0.866, 4.271], [5.239, 10.179, 8.394], [5.859, 3.573, 8.163], [2.719, 1.911, 1.118], [6.632, 8.036, 4.539], [8.833, 6.2, 4.287], [6.499, 1.168, 9.845], [2.466, 10.426, 11.208], [7.8, 9.717, 6.985], [11.006, 10.625, 1.699], [9.496, 0.456, 10.518], [6.701, 8.708, 1.605], [1.413, 10.167, 5.514], [5.084, 3.424, 11.168], [0.118, 4.437, 8.495], [3.865, 8.191, 1.423], [1.18, 1.435, 3.601], [11.19, 2.948, 11.165], [1.948, 6.33, 2.764], [10.117, 9.183, 4.018], [8.831, 7.301, 11.197], [4.028, 9.282, 4.336], [4.038, 7.483, 8.514], [9.913, 9.168, 9.042], [10.324, 5.25, 1.728], [2.376, 9.967, 8.23], [8.582, 0.459, 5.068]], "Zn": [[3.927, 6.221, 5.357], [0.761, 7.004, 8.204], [5.953, 5.998, 10.378], [8.304, 3.532, 5.664], [5.582, 0.352, 1.259], [3.396, 4.891, 8.52], [11.037, 2.793, 5.82], [8.396, 5.625, 8.632]]}}, "run_times": ["melt and quench on the learned potential PET-MAD-S 1.6 (with VASP's single points, to correct its pressure), 6 runs (100 atoms): 5,535 to 5,880 s each on 4 vCPUs (AMD EPYC).", "r²SCAN+rVV10 relaxation in VASP, 6 runs (100 atoms): 511 to 3,012 s each on 16 vCPUs (AMD EPYC).", "r²SCAN response to a field in VASP, 4 runs (100 atoms): 1,295 to 1,739 s each on 16 vCPUs (AMD EPYC).", "r²SCAN response to a field in VASP (again, by damped steps, as the Born charges had missed their sum rule), 3 runs (100 atoms): 1,058 to 1,647 s each on 16 vCPUs (AMD EPYC, Intel Xeon).", "r²SCAN+rVV10 force constants in VASP, 4 runs (100 atoms): 1,351 to 2,055 s each on 16 vCPUs (AMD EPYC, Intel Xeon).", "r²SCAN+rVV10 elastic constants in VASP, 6 runs (100 atoms): 1,616 to 2,989 s each on 16 vCPUs (AMD EPYC).", "HSE06 levels in VASP, 4 runs (100 atoms): 176 to 262 s each on 16 vCPUs (AMD EPYC, Intel Xeon).", "r²SCAN optical spectrum in VASP, 4 runs (100 atoms): 420 to 949 s each on 16 vCPUs (AMD EPYC, Intel Xeon)."]}